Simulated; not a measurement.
{"formula": "CaH2", "space_group": "Pnma", "property": "relaxed structure and ground state", "method": {"name": "PBE0", "program": "dft", "in_general": "The crystal is relaxed with density functional theory in a plane-wave PAW code, using PBE0, a hybrid functional with a quarter of exact exchange, with spin. DFT starts from a learned potential's guess (PET-MAD or PET-OMat) where that lies near the starting structure, and from the starting structure too where the guess goes far. A few collinear magnetic orders are tried wherever a moment survives, and the relaxation keeps the starting symmetry unless such an order lowers it. All this is at 0 K, for perfectly ordered crystals, without zero-point energy, spin–orbit coupling, a Hubbard U or long-range dispersion forces. Here r²SCAN relaxes each crystal first and searches its magnetic orders. PBE0 then relaxes it again on a coarser k-mesh, and its energy is corrected to the usual mesh by the change that r²SCAN shows between the two. In HSE06, where we tested it, that leaves an error of about 2 meV per atom in an insulator, and up to 20 in a metal. Where both functionals give a crystal no moments and a gap of over 0.15 eV, and r²SCAN shows that the coarser mesh displaces its structure, that is corrected in the same way.", "caveats": ["Here k is in the reciprocal axes of the conventional cell. PBE0 is meant for wide gaps. In our tests, those that it put under 5 eV were 0.5 eV too wide on average, though ZnO's and AgCl's were a little too narrow."]}, "values": {"volume_Å3_per_atom": 11.84, "density_g_per_cm3": 1.97, "formation_energy_eV_per_atom": -0.627, "band_gap_eV": 4.77, "least_direct_gap_eV": 5.6, "magnetic_order": "none"}, "structure": {"cell": {"a": 5.896, "b": 3.566, "c": 6.757}, "sites": [["Ca", "4c", 0.2392, 0.25, 0.1101], ["H", "4c", 0.3557, 0.25, 0.4275], ["H", "4c", 0.4745, 0.25, 0.8234]], "relaxed_in": "PBE0", "starting_structure": "a measured one from the Crystallography Open Database", "before_relaxation": {"space_group": "Pnma", "cell": {"a": 5.97, "b": 3.602, "c": 6.834}, "sites": [["Ca", "4c", 0.2396, 0.25, 0.1099], ["H", "4c", 0.362, 0.25, 0.428], ["H", "4c", 0.471, 0.25, 0.828]]}}, "measured": ["Measured at 150 K: a = 5.970 Å, b = 3.602 Å and c = 6.834 Å (Lang et al., Journal of the American Chemical Society, 2010; COD 4103660). The relaxed volume is 3.3% smaller. In the measured cell, the relaxed fractional coordinates put every atom within 0.04 Å of its measured place."], "notes_on_the_results": {"notes": ["Relaxed CaH₂: space group Pnma, 12 atoms in the primitive cell, 11.84 Å³ per atom, 1.97 g/cm³", "Neighbours: Ca has 9 H at 2.24 to 2.62 Å. H1 has 4 Ca (2 at 2.24, 1 at 2.25 and 1 at 2.28 Å). H2 has 5 Ca (1 at 2.38, 2 at 2.50 and 2 at 2.62 Å). The shortest Ca–Ca distance is 3.50 Å.", "Formation energy: −0.627 eV per atom, from fcc Ca (space group Fm-3m) and H₂ molecules.", "Magnetism: no moments.", "r²SCAN had relaxed the crystal to 11.79 Å³ per atom.", "Band gap (PBE0): 4.77 eV, indirect, from a point near k = (0.33, 0, 0) to a point near k = (0.43, 0.38, 0). The least direct gap is 5.60 eV, at a point near k = (0.17, 0, 0.33). On this structure r²SCAN's gap is 3.50 eV, and its least direct gap is 4.22 eV. Here k is in the reciprocal axes of the conventional cell. PBE0 is meant for wide gaps. In our tests, those that it put under 5 eV were 0.5 eV too wide on average, though ZnO's and AgCl's were a little too narrow."]}, "run_times": {"this_calculation": ["r²SCAN single point, 4 runs (12 atoms): from 4 s (45 k-points) to 9 s (280 k-points) on 4 vCPUs, summing to 28 s.", "r²SCAN relaxation (12 atoms, 60 k-points, 5 steps): 10 s on 4 vCPUs (AMD EPYC).", "PBE0 relaxation (12 atoms, 45 k-points, 4 steps): 24 s on 16 vCPUs (Intel Xeon).", "r²SCAN single point with band energies, 3 runs (12 atoms, 60 k-points): from 6 s (bands at 26 k-points) to 9 s (bands at 100 k-points) on 4 vCPUs (Intel Xeon), summing to 21 s.", "PBE0 single point with band energies (12 atoms, 54 k-points, bands at 5 k-points): 15 s on 16 vCPUs (Intel Xeon).", "Together these used 14 vCPU-minutes."]}}